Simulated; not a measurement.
{"title": "On fluorinated α-Al₂O₃(0001), with 15.3 F per nm², one Al atom takes 2 CO", "sort": "ligand addition", "process": "A model of a step in thermal atomic layer etching. Materials and reagents are varied systematically, so this pair needn't be a known or workable etch.", "surface": "fluorinated α-Al₂O₃(0001), with 15.3 F per nm². The reacting atom is one of the top Al atoms, chosen for its bonds to F. It starts with 3 O and 3 F as neighbours, of which no F is terminal.", "notation": "Each energy is that of its equation's right side less the left, so it's negative where energy is released. What isn't in square brackets is a gas.", "series": [{"series": "On fluorides and fluorinated surfaces, a metal atom takes 2 CO", "what_changes": "the surface", "here": "fluorinated α-Al₂O₃(0001), with 15.3 F per nm²"}, {"series": "On surfaces of Al₂O₃ that end in a halide, a metal atom takes 2 CO", "what_changes": "the face or the site", "here": "fluorinated α-Al₂O₃(0001), with 15.3 F per nm²"}, {"series": "On fluorinated α-Al₂O₃(0001), with 15.3 F per nm², one Al atom takes 2 of a neutral base", "what_changes": "the ligand", "here": "CO"}, {"series": "On fluorinated α-Al₂O₃(0001), with 15.3 F per nm², one Al atom takes one CO after another", "what_changes": "their number", "here": 2}], "method": {"slab": "The slab was cut from the bulk crystal, with 4 Al–O₃–Al layers, of which the lowest is held. Each outer Al and its three O were replaced by three F. Its back has the same ending, which is held too. For this record DFT relaxed all but the 28 held atoms of the slab's 126 (Al₄₂O₄₂F₄₂), in a periodic cell of 12.58 by 12.58 Å at 120° (1.37 nm²) that is 25 Å high.", "dft": "Plane-wave PAW DFT in our DFT code, with a cutoff of 570 eV (around which the plane waves fade out), the Γ point alone, Gaussian smearing of 0.02 eV and a dipole correction. Each gas is one molecule in a box, at the same cutoff. Structures were converged on r²SCAN+rVV10's own forces, to 0.03 eV/Å unless a doubt says otherwise, by our optimiser, in which a learned potential only chooses the next point. Each energy is then a single point with a search for lower electronic states, magnetic ones included. The values in HSE06-D3(BJ), rev-vdW-DF2, RPBE and ωB97M-V are such single points on r²SCAN+rVV10's structures, and not those methods' own minima or saddles. RPBE has no dispersion term, so can put a state that dispersion binds, as it does a large adsorbed molecule, far too high.", "search": "Each changed surface was searched with the potential PET-MAD-S 1.6, learned from r²SCAN without spin, with D3(BJ) added, in 480 relaxations from random starts, short hot dynamics, ligands placed anew and hops of anions. Only forms in which every ligand is whole and bonded to the reacting atom, and no other metal atom has moved by over 1.6 Å, were counted. Those counts include a deeper search, from new starts and with more moves of anions, for the surface without its Al atom and 3 F. The vacancy was also searched without the limit on moves, which gained 0.1 eV at most. Molecules' shapes and spins were searched with the learned potential OrbMol-v2. DFT relaxed the lowest one or few of each, and its own lowest is given. A lower form may exist."}, "known_errors": ["This sort of step hasn't been checked against measurements on surfaces.", "A search with twice the effort and another seed led DFT to a form of one of the changed surfaces over 0.1 eV lower in 11 of 46 repeated cases (by up to 1.33 eV). Those repeats were made without any deeper search. On halides, slabs with 1.5 to 2.1 times the atoms changed 12 cases' energies by 0.076 eV on average (2.1% of their mean size), and by at most 0.22. VASP, on the same structures and where it found the same total moments, changed 26 cases' energies by 0.035 eV on average (1.3% of their mean size), and by at most 0.18. A finer k-mesh changed 24 cases' energies by 0.007 eV on average (0.2% of their mean size), and by at most 0.08.", "With two or more ligands on the atom, one search alone can miss a far lower form. ", "Molecules and crystals passed our check of the changes between like cases, against measured or tabulated enthalpies, which include the vibrations that these energies lack. r²SCAN+rVV10's mean errors, with their shares of the enthalpies' mean size, were 0.17 eV (5%) for 19 sublimations of halides, 0.10 eV (9%) for 13 gaseous dimers and adducts, 0.31 eV (33%) for 9 gas reactions that each exchange two to four F for Cl (half of it from InF₃ alone) and 0.33 eV (35%) for 4 reactions that form gaseous acetylacetonates. In the first two groups its values mostly lie above the enthalpies. On r²SCAN+rVV10's structures the four shares were 4, 8, 50 and 52% in HSE06-D3(BJ); 11, 10, 39 and 46% in rev-vdW-DF2; 43, 42, 41 and 53% in RPBE; 4, 5, 35 and 24% in ωB97M-V.", "Energies are electronic ones, extrapolated to no smearing, with no zero-point, thermal or entropy terms and no spin–orbit coupling. They hold for this slab and coverage, and the slab's size wasn't varied for this case.", "These are differences between minima. No barrier was calculated, nor any decomposition of the ligands, and each gas is the one written molecule, though some would condense or form larger ones."], "doubts": ["Its metal atoms are sixfold, under a closed layer of bridging F, so it's probably far less reactive than a rough fluorinated surface."], "values": [{"quantity": "energy for the atom to leave as its plain halide", "definition": "[the starting surface] → [the surface without its Al atom and 3 F] + AlF₃", "eV": {"r²SCAN+rVV10": 4.86, "HSE06-D3(BJ)": 4.6, "rev-vdW-DF2": 4.01, "RPBE": 2.45, "ωB97M-V": 4.67}, "agreement": "The 4 methods with dispersion agree on the sign, and span 0.85 eV, or 17% of r²SCAN+rVV10's value. RPBE, without dispersion, has the same sign as r²SCAN+rVV10."}, {"quantity": "energy of the whole removal from this site", "definition": "[the starting surface] + 2 CO → [the surface without its Al atom and 3 F] + AlF₃(CO)₂", "eV": {"r²SCAN+rVV10": 3.69, "HSE06-D3(BJ)": 3.53, "rev-vdW-DF2": 3.02, "RPBE": 1.74, "ωB97M-V": 3.7}, "agreement": "The 4 methods with dispersion agree on the sign, and span 0.68 eV, or 18% of r²SCAN+rVV10's value. RPBE, without dispersion, has the same sign as r²SCAN+rVV10."}], "notes": ["In 144 relaxations, from the site as it was prepared, the potential found no minimum for the Al atom with 1 CO on it, or for a state on the way to it. Most often a ligand was no longer bonded to the reacting atom. So the values that need it aren't given.", "In 144 relaxations, from the site as it was prepared, the potential found no minimum for the Al atom with 2 CO on it, or for a state on the way to it. Most often a ligand was no longer bonded to the reacting atom. So the values that need it aren't given."], "states": {"about": "All of these are r²SCAN+rVV10's, unless a key names another method. An atom's number is its place in the cell, and a bonded neighbour is any atom within about 1.3 times the sum of the covalent radii. A slab's gap and edges are those of the whole thin slab at its k-points, surface states and underside included, so they aren't the material's own. Where a molecule has no bound empty level, its LUMO is a state of its box. The dipole is the whole cell's, and is positive where its positive end is on top. Numbers differ from state to state. Positions are those of the reacting atom, its ligands and their bonded neighbours, or of the atoms around a vacancy, with the vacuum along +z.", "each": [{"state": "the starting surface", "formula": "Al₄₂O₄₂F₄₂", "bonded_neighbours_Å": {"Al104": "F113 1.76, F116 1.76, F120 1.76, O79 1.92, O74 1.92, O73 1.92"}, "bonds_that_tie_it_to_the_surface_Å": {"Al104": [1.76, 1.76, 1.76, 1.92, 1.92, 1.92]}, "bader_charges_e": {"Al104": 2.62}, "gap_eV": {"r²SCAN+rVV10": 7.71, "HSE06-D3(BJ)": 8.7}, "band_edges_from_the_vacuum_eV": {"r²SCAN+rVV10": {"highest_filled": -9.32, "lowest_empty": -1.61}, "HSE06-D3(BJ)": {"highest_filled": -10.19, "lowest_empty": -1.5}}, "dipole_e_Å": -0.04, "positions_Å": "O73 1.11 0.96 10.24; O74 0.28 -1.44 10.24; O79 -1.39 0.48 10.24; Al104 0.00 0.00 11.48; F113 1.52 -0.31 12.31; F116 -1.03 -1.15 12.31; F120 -0.49 1.47 12.31"}, {"state": "CO", "formula": "CO", "bader_charges_e": {"C1": 1.21}}, {"state": "the surface without its Al atom and 3 F", "formula": "Al₄₁O₄₂F₃₉", "bonded_neighbours_Å": {"O74": "Al96 1.75, Al70 1.79, Al62 1.88", "O79": "Al92 1.75, Al69 1.79, Al62 1.88", "O73": "Al95 1.75, Al67 1.79, Al62 1.88", "Al96": "O74 1.75, O78 1.82, O83 1.86, F112 1.85, F118 1.86", "Al92": "O79 1.75, O76 1.82, O82 1.86, F106 1.85, F116 1.86", "Al95": "O73 1.75, O81 1.82, O88 1.86, F115 1.85, F111 1.86", "F116": "Al103 1.78, Al92 1.86", "F111": "Al99 1.78, Al95 1.86"}, "gap_eV": {"r²SCAN+rVV10": 6.72, "HSE06-D3(BJ)": 7.78}, "dipole_e_Å": 0.28, "positions_Å": "O73 7.45 11.89 10.23; O74 6.58 9.39 10.23; O79 4.84 11.39 10.23; Al92 4.46 12.93 10.98; Al95 8.96 11.46 10.98; Al96 5.44 8.29 10.98; F111 8.82 12.80 12.26; F116 3.37 12.13 12.26"}, {"state": "AlF₃(CO)₂", "formula": "AlC₂O₂F₃", "bonded_neighbours_Å": {"Al1": "F3 1.66, F2 1.66, F4 1.66, C5 2.25, C7 2.25"}, "bader_charges_e": {"Al1": 2.6, "F2": -0.87, "F3": -0.87, "F4": -0.87, "C5": 1.16, "C7": 1.16}, "homo_lumo_gap_eV": {"r²SCAN+rVV10": 6.07, "HSE06-D3(BJ)": 7.7}, "positions_Å": "Al1 7.78 8.51 9.01; F2 6.64 7.48 8.38; F3 7.34 9.64 10.14; F4 9.36 8.41 8.51; C5 7.35 9.98 7.37; O6 7.14 10.72 6.55; C7 8.21 7.03 10.64; O8 8.42 6.29 11.46"}, {"state": "AlF₃", "formula": "AlF₃", "bonded_neighbours_Å": {"Al1": "F4 1.63, F3 1.63, F2 1.63"}, "bader_charges_e": {"Al1": 2.6, "F4": -0.87}}]}, "run_times": ["r²SCAN+rVV10 relaxation in our DFT code, with the learned potential PET-MAD choosing the steps, 3 runs (122 to 126 atoms): 31 to 53 s each on 16 vCPUs (AMD EPYC).", "r²SCAN+rVV10 single point in our DFT code, with a search for lower electronic states, 3 runs (122 to 126 atoms): 44 to 105 s each on 16 vCPUs (AMD EPYC, Intel Xeon).", "search for low forms with the learned potential PET-MAD and D3(BJ), 5 runs (122 to 126 atoms): 431 to 4,270 s each on 16 vCPUs (AMD EPYC, Intel Xeon).", "search for low forms with the learned potential PET-MAD and D3(BJ) (126 atoms): 1,660 s on 32 vCPUs (Intel Xeon).", "rev-vdW-DF2 single point in our DFT code, with a search for lower electronic states, 3 runs (122 to 126 atoms): 33 to 85 s each on 16 vCPUs (AMD EPYC, Intel Xeon).", "RPBE single point in our DFT code, with a search for lower electronic states, 3 runs (122 to 126 atoms): 27 to 36 s each on 16 vCPUs (AMD EPYC).", "HSE06-D3(BJ) single point in our DFT code, with a search for lower electronic states, 3 runs (122 to 126 atoms): 11 to 13 s each on one H200.", "ωB97M-V single point in our DFT code, with a search for lower electronic states, 3 runs (122 to 126 atoms): 25 to 26 s each on one H200.", "search for a molecule's low forms with the learned potential OrbMol-v2, 3 runs (3 to 8 atoms): 7 to 28 s each on 8 vCPUs (AMD EPYC, Intel Xeon).", "r²SCAN+rVV10 relaxation of a molecule in our DFT code, with the learned potential OrbMol-v2 choosing the steps, 3 runs (2 to 8 atoms): 11 to 94 s each on 16 vCPUs (AMD EPYC, Intel Xeon).", "r²SCAN+rVV10 single point of a molecule in our DFT code, with a search for lower electronic states, 3 runs (2 to 8 atoms): 29 to 48 s each on 8 vCPUs (AMD EPYC).", "rev-vdW-DF2 single point of a molecule in our DFT code, with a search for lower electronic states, 3 runs (2 to 8 atoms): 18 to 24 s each on 8 vCPUs (AMD EPYC).", "RPBE single point of a molecule in our DFT code, with a search for lower electronic states, 3 runs (2 to 8 atoms): 10 to 14 s each on 8 vCPUs (AMD EPYC).", "HSE06-D3(BJ) single point of a molecule in our DFT code, with a search for lower electronic states, 2 runs (2 to 4 atoms): 18 to 20 s each on 8 vCPUs (AMD EPYC).", "ωB97M-V single point of a molecule in our DFT code, with a search for lower electronic states, 2 runs (2 to 4 atoms): 63 to 92 s each on 8 vCPUs (AMD EPYC).", "HSE06-D3(BJ) single point of a molecule in our DFT code, with a search for lower electronic states (8 atoms): 8 s on one H200.", "ωB97M-V single point of a molecule in our DFT code, with a search for lower electronic states (8 atoms): 12 s on one H200."]}